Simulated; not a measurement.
{"formula": "CsMgH3", "space_group": "Pmmn", "property": "electric field gradients and quadrupole couplings", "method": {"name": "r²SCAN", "program": "dft", "known_error": "In our tests on 74 crystals, 83 quadrupole couplings of various elements lay typically 10% from the measured ones, and within 25% four times in five, though small ones can be far off."}, "notes": ["The gradients are for atoms at rest. Vzz is the tensor's principal value of largest size. A coupling is the size of eQVzz/h, for the isotope's tabulated quadrupole moment Q (Stone, IAEA, INDC(NDS)-0833, 2021). A site's number counts its element's sites in the structure's order.", "Our tests had no ²H.", "The remaining notes are on the crystal's structure and ground state.", "The gap in r²SCAN is typically 20 to 30% too narrow, by our tests."], "caution": "Some of these results are doubtful; see the notes after them.", "values": {"sites": {"Cs1": {"Vzz_1e21_V_per_m2": 2.45, "asymmetry": 0.51, "isotope": "133Cs", "quadrupole_coupling_size_MHz": 0.203, "highest_NQR_line_MHz": 0.042}, "Cs2": {"Vzz_1e21_V_per_m2": 2.71, "asymmetry": 0.04, "isotope": "133Cs", "quadrupole_coupling_size_MHz": 0.225, "highest_NQR_line_MHz": 0.048}, "Mg1": {"Vzz_1e21_V_per_m2": 1.69, "asymmetry": 0.31, "Vzz_axis": "along b", "isotope": "25Mg", "quadrupole_coupling_size_MHz": 8.11, "highest_NQR_line_MHz": 2.39}, "Mg2": {"Vzz_1e21_V_per_m2": 0.28, "asymmetry": 0.93, "Vzz_axis": "along a", "isotope": "25Mg", "quadrupole_coupling_size_MHz": 1.33, "highest_NQR_line_MHz": 0.356}, "H1": {"Vzz_1e21_V_per_m2": -0.24, "asymmetry": 0.3, "isotope": "2H", "quadrupole_coupling_size_MHz": 0.017, "highest_NQR_line_MHz": 0.014}, "H2": {"Vzz_1e21_V_per_m2": 0.6, "asymmetry": 0.04, "isotope": "2H", "quadrupole_coupling_size_MHz": 0.042, "highest_NQR_line_MHz": 0.032}, "H3": {"Vzz_1e21_V_per_m2": -0.24, "asymmetry": 0.55, "isotope": "2H", "quadrupole_coupling_size_MHz": 0.016, "highest_NQR_line_MHz": 0.015}, "H4": {"Vzz_1e21_V_per_m2": 0.4, "asymmetry": 0.06, "isotope": "2H", "quadrupole_coupling_size_MHz": 0.028, "highest_NQR_line_MHz": 0.021}, "H5": {"Vzz_1e21_V_per_m2": -0.068, "asymmetry": 0.23, "isotope": "2H", "quadrupole_coupling_size_MHz": 0.0047, "highest_NQR_line_MHz": 0.0038}}}, "structure": {"origin_choice": 2, "cell": {"a": 6.112, "b": 9.944, "c": 8.55}, "sites": [["Cs", "2a", 0.25, 0.25, 0.1802], ["Cs", "4e", 0.25, 0.0261, 0.662], ["Mg", "2b", 0.25, 0.75, 0.3629], ["Mg", "4e", 0.25, 0.6103, 0.0723], ["H", "2b", 0.25, 0.75, 0.9053], ["H", "4c", 0, 0, 0], ["H", "4e", 0.25, 0.5522, 0.2915], ["H", "4f", 0.5161, 0.25, 0.4971], ["H", "4f", 0.5497, 0.25, 0.8342]], "relaxed_in": "r²SCAN", "starting_structure": "a measured one, of the deuterated compound, from the Crystallography Open Database"}, "ground_state": {"method": "r²SCAN", "program": "dft", "energy_above_hull_meV_per_atom": 0, "magnetic_order": "none"}, "notes_on_the_results": {"notes": ["Where the asymmetry is near 1, Vzz's sign and axis say little."]}, "run_times": {"this_property": ["r²SCAN single point with electric field gradients (30 atoms, 72 k-points): 8 s on 16 vCPUs (AMD EPYC)."]}}